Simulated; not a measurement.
{"series": "Loss of Cl from MFCl3 as a radical, in the gas", "what_changes": "the central atom, M", "about": "These values are gathered from the members' own records, and the series may have further members that aren't given here. A pair of members is compared in the methods that have both. The methods disagree on it if two put it in opposite orders, each by more than any stated margin, and it's otherwise too close to tell if one is within that margin. Signs are counted likewise. A percentage is null where the mean size is within the margin. Agreement between methods doesn't show that they're right.", "quantities": [{"quantity": "the reaction's enthalpy at 298 K, in kJ/mol", "methods_and_checks": [{"for": ["TiFCl3", "ZrFCl3", "HfFCl3"], "about": "Single points, in Gaussian bases, on PBE0-D3(BJ) structures, with shared vibrational and spin–orbit terms. CCSD(T) is in a triple-zeta basis, with MP2's correction to quadruple zeta. A member may never have been made. The check that follows covers only the members that are marked as within it. On 30 measured transition metals' bond enthalpies (nearly all to F, Cl or methyl, and none of them to Zr or Hf), ωB97M-V is off by a mean of 18 kJ/mol (4.8%), and passes the marks that were set beforehand."}, {"for": ["CFCl3", "SiFCl3", "GeFCl3", "SnFCl3"], "about": "Single points, in Gaussian bases, on PBE0-D3(BJ) structures, with shared vibrational and spin–orbit terms. CCSD(T) is in a triple-zeta basis, with MP2's correction to quadruple zeta. A member may never have been made. The check that follows covers only the members that are marked as within it. On 36 measured main-group bond enthalpies (nearly all to H, halogens or alkyls, and none of them to Ga or In), ωB97M-V is off by a mean of 10 kJ/mol (3.1%), and passes the marks that were set beforehand."}], "members": [{"member": "TiFCl3", "note": "It's within the check.", "ωB97M-V": 357.7, "PBE0-D3(BJ)": 373.4, "r²SCAN-D4": 409.8, "ωB97M(2)": 378.5, "CCSD(T)": 374.9}, {"member": "ZrFCl3", "ωB97M-V": 479.0, "PBE0-D3(BJ)": 477.7, "r²SCAN-D4": 485.8, "ωB97M(2)": 477.7, "CCSD(T)": 474.7}, {"member": "HfFCl3", "ωB97M-V": 506.3, "PBE0-D3(BJ)": 500.6, "r²SCAN-D4": 507.1, "ωB97M(2)": 503.9, "CCSD(T)": 503.8}, {"member": "CFCl3", "note": "It's within the check.", "ωB97M-V": 317.2, "PBE0-D3(BJ)": 302.5, "r²SCAN-D4": 296.8, "ωB97M(2)": 314.9, "CCSD(T)": 309.3}, {"member": "SiFCl3", "note": "It's within the check.", "ωB97M-V": 475.1, "PBE0-D3(BJ)": 456.5, "r²SCAN-D4": 455.9, "ωB97M(2)": 470.2, "CCSD(T)": 465.7}, {"member": "GeFCl3", "note": "It's within the check.", "ωB97M-V": 374.6, "PBE0-D3(BJ)": 370.6, "r²SCAN-D4": 368.5, "ωB97M(2)": 381.6, "CCSD(T)": 380.3}, {"member": "SnFCl3", "note": "It's within the check.", "ωB97M-V": 349.9, "PBE0-D3(BJ)": 342.9, "r²SCAN-D4": 341.9, "ωB97M(2)": 352.8, "CCSD(T)": 348.3}], "agreement": {"margin": 4.0, "all methods": {"on_each_member's_sign": {"agree": 7, "disagree": 0}, "on_each_pair's_order": {"agree": 19, "disagree": 1, "too_close_to_tell": 1}}, "PBE0-D3(BJ) against ωB97M-V": {"on_each_member's_sign": {"agree": 7, "disagree": 0}, "on_each_pair's_order": {"agree": 19, "disagree": 0, "too_close_to_tell": 2}, "mean_difference": -5.09, "mean_absolute_difference_as_percent_of_the_mean_size": 2.3, "mean_absolute_difference_in_changes_between_members_as_percent_of_their_mean_size": 14.1}, "r²SCAN-D4 against ωB97M-V": {"on_each_member's_sign": {"agree": 7, "disagree": 0}, "on_each_pair's_order": {"agree": 19, "disagree": 1, "too_close_to_tell": 1}, "mean_difference": 0.857, "mean_absolute_difference_as_percent_of_the_mean_size": 4.0, "mean_absolute_difference_in_changes_between_members_as_percent_of_their_mean_size": 29.5}, "ωB97M(2) against ωB97M-V": {"on_each_member's_sign": {"agree": 7, "disagree": 0}, "on_each_pair's_order": {"agree": 19, "disagree": 0, "too_close_to_tell": 2}, "mean_difference": 2.83, "mean_absolute_difference_as_percent_of_the_mean_size": 1.5, "mean_absolute_difference_in_changes_between_members_as_percent_of_their_mean_size": 10.7}, "CCSD(T) against ωB97M-V": {"on_each_member's_sign": {"agree": 7, "disagree": 0}, "on_each_pair's_order": {"agree": 20, "disagree": 0, "too_close_to_tell": 1}, "mean_difference": -0.4, "mean_absolute_difference_as_percent_of_the_mean_size": 1.7, "mean_absolute_difference_in_changes_between_members_as_percent_of_their_mean_size": 11.6}}}, {"quantity": "the length of the bond that breaks, in Å", "methods_and_checks": ["Relaxed in PBE0-D3(BJ), in the DFT code. On 33 measured gas-phase bond lengths, PBE0-D3(BJ) is off by a mean of 0.009 Å (0.5%), and passes the marks that were set beforehand."], "members": [{"member": "TiFCl3", "PBE0-D3(BJ)": 2.167}, {"member": "ZrFCl3", "PBE0-D3(BJ)": 2.324}, {"member": "HfFCl3", "PBE0-D3(BJ)": 2.309}, {"member": "CFCl3", "PBE0-D3(BJ)": 1.76}, {"member": "SiFCl3", "PBE0-D3(BJ)": 2.015}, {"member": "GeFCl3", "PBE0-D3(BJ)": 2.103}, {"member": "SnFCl3", "PBE0-D3(BJ)": 2.282}]}]}